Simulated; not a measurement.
{"formula": "Ba7SrTi8O24", "space_group": "I4mm", "property": "effective masses", "method": {"name": "r²SCAN without spin–orbit coupling or phonons, as the bare bands' conductivity masses, averaged over each edge's carriers at 300 K", "program": "The DFT code and BoltzTraP2 26.3.1", "known_error": "In our tests against HSE06 with spin–orbit coupling, r²SCAN's mean masses were 8% off for the electrons of 12 semiconductors and 13% off for the holes of nine, which were mostly too light."}, "notes": ["A carrier's mass is the harmonic mean over directions.", "The distance to the next band is the least at one k-point, among the states within 0.1 eV of the edge.", "Values are capped at 50 mₑ. A heavier mass is only rough, and the interpolation's noise can make it far too light.", "The calculated cell is nearly 8 copies of a smaller one. That folds the bands, so the next band can be the same one, brought from another wavevector.", "The remaining notes are on the crystal's structure and ground state.", "The gap in r²SCAN is typically 20 to 30% too narrow, by our tests."], "structure": {"cell": {"a": 7.928, "c": 16.353}, "sites": [["Ba", "2a", 0, 0, 0], ["Ba", "2a", 0, 0, 0.2486], ["Ba", "2a", 0, 0, 0.4981], ["Ba", "4b", 0, 0.5, 0.2488], ["Ba", "4b", 0, 0.5, 0.499], ["Sr", "2a", 0, 0, 0.7528], ["Ti", "8c", 0.2482, 0.2482, 0.6292], ["Ti", "8c", 0.2489, 0.2489, 0.8774], ["O", "8c", 0.2455, 0.2455, 0.7406], ["O", "8c", 0.2494, 0.2494, 0.9894], ["O", "8d", 0.2466, 0, 0.8671], ["O", "8d", 0.2481, 0, 0.6189], ["O", "8d", 0.251, 0, 0.1201], ["O", "8d", 0.2511, 0, 0.3679]], "relaxed_in": "r²SCAN", "starting_structure": "an ordered model of a disordered alloy, made by putting other elements into a structure from the Materials Project or the Crystallography Open Database and relaxing it with the learned potential PET-OMat"}, "values": {"electron_mass_mₑ": 0.71, "electron_masses_by_direction_mₑ": {"in the ab plane": 0.48, "along c": 13}, "electron_density_of_states_mass_mₑ": 1.3, "effective_density_of_conduction_states_at_300_K_per_cm3": 3.7e+19, "distance_to_the_next_conduction_band_eV": 0.01, "hole_mass_mₑ": 1.6, "hole_masses_by_direction_mₑ": {"in the ab plane": 1.1, "along c": "over 50"}, "hole_density_of_states_mass_mₑ": 3.1, "effective_density_of_valence_states_at_300_K_per_cm3": 1.4e+20, "distance_to_the_next_valence_band_eV": 0.01}, "ground_state": {"method": "r²SCAN", "program": "dft", "energy_above_hull_meV_per_atom": 4, "magnetic_order": "none"}, "notes_on_the_results": {"notes": ["Holes: 1.06 mₑ in the ab plane and 180 along c, with a harmonic mean of 1.58. Their density-of-states mass, with all bands and valleys, is 3.12 mₑ. At the edge's own wavevector, the next band lies 0.05 eV lower. Among the states within 0.1 eV of the edge, that vertical distance falls to about 0.01 eV."]}, "run_times": {"this_property": ["r²SCAN single point with band energies, 5 runs (40 atoms, 16 k-points): from 16 s (bands at 20 k-points) to 2.9 min (bands at 320 k-points) on 16 vCPUs (AMD EPYC), summing to 7.5 min.", "BoltzTraP2, band interpolation and Boltzmann transport (40 atoms, 12 bands, 221 irreducible k-points): 4 s on 4 vCPUs (Intel Xeon).", "Together these used 2.0 vCPU-hours."]}}